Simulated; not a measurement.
{"step": "CH2C(CH)N* → CH2CN* + CH*", "face": "TaSi₂(10-12)", "about": "Part of a network of reactions for the thermal atomic layer deposition of TaSi2 on itself. The slab was cut from the crystal at rev-vdW-DF2's lattice (a = 4.800, c = 6.586 Å), and is 7.6 Å thick, with its lowest 52% of atoms held and Si outermost. In rev-vdW-DF2 it had the lowest surface energy of 24 endings of 6 low-index faces that aren't polar, each in its smallest cell, at chemical potentials midway between those of the film's equilibria with its two neighbouring solids. In rev-vdW-DF2's tests of this slab with Cl, CO and an adatom, a finer k-mesh than the energies' moved an energy of adsorption by up to 0.009 eV (0.6%), a wider cell (where the site was the same) by 0.01 eV (0.7%), and more held layers by 0.06 eV (3.8%), where the percentages are of those energies' mean size.", "method": "Plane-wave PAW DFT in our DFT code. rev-vdW-DF2 made the structures and vibrations, from starts that learned potentials proposed, and r²SCAN+rVV10, optB88-vdW and RPBE are single points on those structures. optB88-vdW is close kin to rev-vdW-DF2, so their agreement shows little, and RPBE has no dispersion, so it binds large fragments too weakly. A star marks what is adsorbed. Each fragment is alone in its cell on a clean face, where a film that grows is crowded and rough. Energies are electronic, with no zero-point energy unless they say so. The slab is Ta27Si60, with its lowest 45 atoms held, in a cell of 1.53 nm² by 25 Å, with a dipole correction. Its k-mesh is 2×2 shifted for structures and 3×3 shifted for energies, which are extrapolated from a Gaussian smearing of 0.2 eV. Each energy had a search for lower electronic states. rev-vdW-DF2's also tested for a magnet, and the other methods have spin only where it found one. Wavenumbers are with the slab held still, so by the reduced mass the stretch of a bond to one of its atoms is too low, by up to about half where that atom is much the lighter. Reactants and products are each at their lowest found, and apart, from runs that aren't among those timed here. Atoms count as bonded within 1.22 times the sum of their covalent radii plus 0.1 Å, and hollows of different stacking aren't told apart.", "search": "The learned potential PET-MAD began 18 scans and 40 guesses with the bonds half made, and refined the lowest, which it also tried at 24 other places. Another learned potential climbed from 32 copies of the lowest tops. DFT tried 4 of the lowest paths, and a lower one may exist. Moves between sites and conformers are taken to be faster than the step. One calculator jumped between all these structures, which is the likely cause of any warning on its trajectory's energy.", "known_errors": ["Against 15 barriers of small molecules on Ru, Rh, Ir and NiAl, derived from measurements (three are those of functionals that match molecular beams, one of them RPBE), the mean absolute error was 0.41 eV (46% of the mean size) in rev-vdW-DF2, 0.50 (55%) in r²SCAN+rVV10, 0.35 (39%) in optB88-vdW and 0.16 (18%) in RPBE. On average rev-vdW-DF2 put the 7 from the gas 0.56 eV (77%) too low, the 5 splittings on the surface 0.29 eV (31%) too low and the 3 recombinations 0.28 eV (22%) too high. In rev-vdW-DF2, 29 differences between them of over 0.2 eV (0.87 on average) were 58% off, and 86% had the right sign. So rev-vdW-DF2 missed our pass mark (0.2 eV and 25%, with differences under 50% off and 85% right in sign). RPBE met it. Trends between faces are barely tested. No measured case had a halogen, a precursor or a large ligand, or was on Mo or a silicide.", "A random 162 steps were searched again on PET-MAD alone, about three times as hard and from another seed. In rev-vdW-DF2 its top was over 0.1 eV lower (about 14% of a typical barrier) in 24, and that much higher in 11. Only 10 of the lower ones were converged saddles that lead to the products, and those were at most 0.5 eV lower.", "As a test of the program alone, VASP made r²SCAN+rVV10 single points on the same structures for 1099 steps of smaller fragments without spin. Its barriers differed from our DFT code's by a mean 0.004 eV (0.6% of their mean size), and by at most 0.03."], "outcome": "The top is a saddle that was converged on DFT's forces, with a negative curvature along its mode. DFT relaxations from its two sides gave the structures before and after it. Those could stop at 0.05 eV/Å, so either may be a shelf and no true minimum.", "top_above_the_reactants_eV": {"rev-vdW-DF2": 0.76, "r²SCAN+rVV10": 0.75, "optB88-vdW": 0.78, "RPBE": 0.75, "range": "0.03 eV, 4% of their mean size (0.03 eV without RPBE)"}, "reaction_energy_eV": {"rev-vdW-DF2": 0.25, "r²SCAN+rVV10": 0.3, "optB88-vdW": 0.21, "RPBE": 0.18, "range": "0.12 eV, 51% of their mean size (0.09 eV without RPBE)", "signs": "agree"}, "rates": {"about": "By transition-state theory, at kT/h over the highest in free energy of the top and the two sides, with no tunnelling, diffusion or count of equivalent paths. Where two fragments meet, a constant is per site, and is to be multiplied by both coverages. The adsorbate's atoms vibrate harmonically on a rigid slab, with imaginary modes and those under 50 cm⁻¹ raised to that, which understates the entropy of what is loosely bound.", "°C": [200, 300, 400], "forward": {"rev-vdW-DF2_zero_point_change_to_the_top_eV": -0.1, "rev-vdW-DF2_prefactor_over_the_top_at_300_°C_per_s": "1.1e+13", "log10_rate_constant_per_s": {"rev-vdW-DF2": [5.9, 7.2, 8.1], "r²SCAN+rVV10": [6.0, 7.3, 8.2], "optB88-vdW": [5.7, 7.1, 8.0], "RPBE": [6.0, 7.3, 8.2], "range": [0.3, 0.2, 0.2], "range_without_RPBE": [0.3, 0.2, 0.2]}}, "backward": {"rev-vdW-DF2_zero_point_change_to_the_top_eV": -0.02, "rev-vdW-DF2_prefactor_over_the_top_at_300_°C_per_s": "5.5e+12", "log10_rate_constant_per_s": {"rev-vdW-DF2": [7.6, 8.5, 9.1], "r²SCAN+rVV10": [8.1, 9.0, 9.5], "optB88-vdW": [7.0, 8.0, 8.7], "RPBE": [6.9, 8.0, 8.7], "range": [1.2, 1.0, 0.8], "range_without_RPBE": [1.1, 1.0, 0.8]}}}, "in_rev-vdW-DF2": {"apart": {"CH2C(CH)N*": "C to 1 Si and 1 Ta; C to 1 Ta; C to 1 Si; N to 1 Si and 2 Ta", "CH2CN*": "C to 1 Ta; C to 1 Si and 1 Ta; N to 1 Si and 1 Ta", "CH*": "C to 2 Si and 1 Ta"}, "along_the_path": {"before": {"eV_against_the_top_on_the_structures_mesh": -0.56, "parting_C1–C3_Å": 1.46, "bonded": "C to 1 Si and 1 Ta; C to 1 Ta; C to 1 Si; N to 1 Si and 1 Ta"}, "top": {"eV_against_the_top_on_the_structures_mesh": 0.0, "parting_C1–C3_Å": 2.0, "bonded": "C to 2 Si and 1 Ta; C to 2 Ta; C to 1 Si; N to 1 Si and 1 Ta"}, "after": {"eV_against_the_top_on_the_structures_mesh": -0.1, "parting_C1–C3_Å": 2.46, "bonded": "C to 2 Si and 1 Ta; C to 1 Si and 2 Ta; C to 1 Si; N to 1 Si and 1 Ta"}}, "at_the_top": {"bonds_to_the_slab_Å": {"C1–Si(s)": [1.87, 1.96], "C1–Ta(s)": [2.33], "C3–Ta(s)": [2.34, 2.42], "C4–Si(s)": [1.93], "N7–Si(s)": [1.78], "N7–Ta(s)": [2.22]}, "own_bonds_Å": {"C1–H2": 1.1, "C3–C4": 1.53, "C4–H5": 1.1, "C4–H6": 1.1, "C3–N7": 1.36}, "bader_charge_e": -3.39, "bader_charges_e": {"C1": -1.52, "H2": 0.09, "C3": 0.09, "C4": -0.6, "H5": 0.03, "H6": 0.05, "N7": -1.52}, "work_function_eV": {"clean": 4.94, "with_it": 4.67}, "d_band_centre_of_the_bonded_atoms_when_clean_eV": 0.59, "largest_move_of_a_slab_atom_Å": 0.43, "wavenumbers_cm-1": "257i 217 309 331 363 415 502 561 612 628 684 804 902 914 1034 1056 1201 1370 2920 2986 3013", "structure_Å": "C1 0.00 0.00 0.31; H2 0.19 0.04 1.39; C3 1.27 -1.54 0.34; C4 0.66 -2.62 1.23; H5 -0.26 -2.32 1.74; H6 1.39 -3.02 1.96; N7 2.57 -1.16 0.56; Ta(s) -0.17 -1.33 -1.59; Si(s) 0.68 1.42 -0.70; Si(s) -1.94 -0.07 0.05; Ta(s) 2.75 -2.48 -1.21; Si(s) 0.32 -3.77 -0.29; Si(s) 3.52 0.04 -0.36"}}, "run_times": ["a search for a fragment's poses with the learned potential PET-MAD (94 atoms): 581 s on 16 vCPUs (AMD EPYC).", "a search for a step's saddles with the learned potential PET-MAD (94 atoms): 1,371 s on 16 vCPUs (AMD EPYC).", "rev-vdW-DF2 search for a saddle and its ends in our DFT code, with the learned potential PET-MAD choosing the steps, 2 runs (94 atoms): 391 to 982 s each on 16 vCPUs (AMD EPYC).", "rev-vdW-DF2 relaxation of a slab in our DFT code (87 atoms): 36 s on 16 vCPUs (AMD EPYC).", "rev-vdW-DF2 single point on a slab in our DFT code, with a search for lower electronic states, 3 runs (87 to 94 atoms): 24 to 948 s each on 16 vCPUs (AMD EPYC, Intel Xeon).", "r²SCAN+rVV10 single point on a slab in our DFT code, with a search for lower electronic states, 2 runs (87 to 94 atoms): 135 to 198 s each on 16 vCPUs (AMD EPYC).", "optB88-vdW single point on a slab in our DFT code, with a search for lower electronic states, 2 runs (87 to 94 atoms): 43 to 111 s each on 16 vCPUs (AMD EPYC).", "RPBE single point on a slab in our DFT code, with a search for lower electronic states, 2 runs (87 to 94 atoms): 48 to 68 s each on 16 vCPUs (AMD EPYC).", "searches for saddles and their ends with a learned potential, and not DFT (94 atoms): 7 s on one shared H100.", "rev-vdW-DF2 force constants of an adsorbate by finite differences in our DFT code, 2 runs (94 atoms): 470 to 781 s each on 16 vCPUs (Intel Xeon)."]}